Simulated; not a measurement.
{"material": "amorphous Si₆₅Al₂₁Zr₁₄ oxynitride with 51% N", "nominal_atomic_percent": {"Al": 8.37, "N": 30.68, "O": 29.48, "Si": 25.9, "Zr": 5.58}, "how_its_cells_were_made": "The learned potential PET-MAD-S 1.6 cooled 6 melts of about 98 atoms (starting temperature 3700 to 4300 K) at 82 to 95 K/ps, with its pressure corrected to DFT's, to 45% of their starting temperature, and then to 300 K in a few ps. VASP, in r²SCAN+rVV10 without spin, then relaxed each glass's atoms and volume at 0 K. Springs kept the hot anions from pairing. So fast a quench leaves more disorder than a real glass has, and the composition may really crystallise or unmix.", "cells": 6, "density": {"method": "The volume that VASP's r²SCAN+rVV10 gave after the learned potential's quench.", "known_error": "It was 4% from the measured density (root mean square) in 45 oxide glasses and dense films.", "g_per_cm3": 3.36}, "thermal_conductivity": {"method": "Calculated by the harmonic theory of Allen and Feldman, in r²SCAN+rVV10 without spin, by our plane-wave PAW DFT code. That relaxed each cell's atoms again at its volume, to 0.003 eV/Å, and found its force constants by perturbation theory, at 500 eV and Γ. They were interpolated to 4×4×4 wavevectors, with the long-ranged forces of the Born charges. A mode's diffusivity sums its couplings to the others by the heat flux, and we gave that sum's delta function a Gaussian's standard deviation of 1.6 to 1.7 meV, which is four spacings of the lower half of the modes. The modes have Bose–Einstein statistics, and the structure is frozen at every temperature. Anharmonicity, the long free paths of sound waves, any electrons' heat and a film's interfaces are left out.", "known_error": "It usually reads low, and it failed its check on films. For about 55 bulk oxide glasses at room temperature, it gave a median 0.8 of the measured value, and 0.65 to 1.1 for eight in ten. About a quarter of those were measured as diffusivities, which we multiplied by our own heat capacities. For 19 oxide and nitride films the median was 0.8 too, but that range was 0.5 to 1.6, and it predicted the changes between one laboratory's films no better than assuming none. In–Zn and In–Ga–Zn oxides read 0.45 to 0.75, and no oxide of Hf or Zr could be checked. Other temperatures are nearly unchecked, and the cold values can be much lower still, as Si₃N₄'s was at 100 K.", "numerical_tests": "In tests on three to fourteen oxide cells each, other k-points, a higher cutoff or HSE06 moved the value at 300 K by under 2%. Twice the atoms moved Al₂O₃'s by 2%, and SiO₂'s by −1 ± 8%. VASP's force constants, with our own sum, agreed within 3% in two cells.", "cautions": ["Some of these results are doubtful; see the notes after them."], "at_300_k_w_per_m_k": 1.07, "its_standard_error_over_the_cells": 0.02, "by_cell_at_300_k_w_per_m_k": {"1": 1.0, "2": 1.13, "3": 1.07, "4": 1.02, "5": 1.15, "6": 1.05}, "thermal_diffusivity_at_300_k_mm2_per_s": 0.5, "by_temperature_w_per_m_k": {"100 K": 0.435, "150 K": 0.666, "200 K": 0.84, "250 K": 0.97, "300 K": 1.07, "400 K": 1.2, "500 K": 1.28, "600 K": 1.33}, "notes_on_the_results": {"cautions": ["In cells 1 and 2, halving or doubling the Gaussian changes the value at 100 K by 11 to 14%."]}}, "minimum_thermal_conductivity": {"method": "Cahill and Pohl's formula, for comparison, with the speeds of sound from Voigt's averages of VASP's r²SCAN+rVV10 elastic constants. For those a learned potential proposed how the ions follow a strain.", "known_error": "For about 75 oxides and nitrides, the value at 300 K was a median 1.0 times the measured one, and 0.7 to 1.6 for eight in ten. Such cells' Young's moduli average about a fifth under the measured ones, so the speeds are probably a tenth low.", "longitudinal_and_transverse_speeds_km_per_s": [8.03, 4.48], "at_300_k_w_per_m_k": 1.4, "at_high_temperature_w_per_m_k": 1.8}, "thermodynamics": {"method": "Our harmonic sums over the same r²SCAN+rVV10 modes of our DFT code, at constant volume.", "known_error": "They weren't checked against measurements. They leave out anharmonicity, expansion, the glass transition and the configurational entropy.", "heat_capacity_j_per_g_k": {"100 K": 0.188, "150 K": 0.326, "200 K": 0.447, "250 K": 0.551, "300 K": 0.636, "400 K": 0.762, "500 K": 0.843, "600 K": 0.897}, "vibrational_entropy_at_300_k_j_per_k_and_mole_of_atoms": 12.5, "zero_point_energy_mev_per_atom": 100.0}, "vibrations": {"method": "Our sums over the same harmonic r²SCAN+rVV10 modes and Allen–Feldman diffusivities of our DFT code, with the cells pooled. A participation ratio is 1 where all atoms share a mode's energy equally.", "known_error": "They weren't checked against measurements. In four cells of various glasses, VASP's wavenumbers agreed within about 5 cm⁻¹ (root mean square). So small a cell describes the lowest band poorly, and overstates a localised mode's participation ratio.", "columns": ["per cent of the modes", "their mean diffusivity in mm²/s", "per cent of the conductivity at 300 K", "their mean participation ratio at Γ", "per cent of the infrared intensity at Γ, by the Born charges of every cell"], "by_wavenumber_per_cm": {"0 to 100": [2.4, 1.288, 10.2, 0.19, 0.2], "100 to 200": [10.6, 0.684, 23.1, 0.34, 1.4], "200 to 300": [13.5, 0.563, 22.3, 0.44, 2.8], "300 to 400": [13.1, 0.508, 17.6, 0.46, 5.3], "400 to 500": [11.7, 0.42, 11.3, 0.44, 8.7], "500 to 600": [9.3, 0.348, 6.2, 0.39, 8.0], "600 to 700": [8.2, 0.282, 3.7, 0.34, 10.1], "700 to 800": [7.9, 0.204, 2.0, 0.25, 14.2], "800 to 900": [7.2, 0.214, 1.5, 0.2, 17.7], "900 to 1000": [7.1, 0.218, 1.1, 0.18, 16.2], "1000 to 1100": [5.7, 0.229, 0.7, 0.15, 10.6], "1100 to 1200": [3.0, 0.209, 0.3, 0.08, 4.5], "1200 to 1300": [0.2, 0.069, 0.0, 0.03, 0.4]}}, "dielectric_response": {"method": "Perturbation theory in r²SCAN+rVV10 by our DFT code, on a shifted 2×2×2 mesh, with the ions' part from the harmonic modes at Γ. One soft mode can dominate that part in a cell, so these are medians over every cell.", "known_error": "These weren't themselves checked against measurements. In 356 oxide cells both constants were a median 2% above those of a method in VASP, whose static constant erred by about 25% against measured oxides. That one was 1.6 to 1.8 times too high for five of nine films with much La or Zr, and only 0.4 to 0.6 of the four highest measured constants, those of Nb₂O₅, SrTa₂O₆, LaLuO₃ and a bismuth borate.", "electronic_dielectric_constant": 3.71, "static_dielectric_constant": 9.09, "mean_born_charges_e": {"Al": 2.85, "N": -2.39, "O": -2.05, "Si": 3.3, "Zr": 4.54}}, "run_times": ["r²SCAN+rVV10 relaxation, perturbation theory with a field and Allen–Feldman sums in our DFT code, 6 runs (98 to 100 atoms): 262 to 443 s each on 16 vCPUs (AMD EPYC)."]}